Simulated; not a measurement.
{"property": "how strain changes a point defect's energies", "host": "hcp Ru", "formula": "Ru", "defect": "Al on a site of Ru", "symbol": "Al_Ru", "method": "Plane-wave PAW DFT, in a supercell of 96 sites with 6×6×6 k-points, Methfessel–Paxton smearing of 0.2 eV and the defect's own symmetry, at 0 K and without vibrations, dispersion or spin–orbit coupling. It started on that site and was rattled and relaxed, and no other site was searched. PBEsol relaxed the atoms to 0.005 eV/Å without strain, and to 0.01 at each strain of the series. r²SCAN and RPBE each moved the atoms again, without strain. Each method has its own lattice and elastic constants, and its cutoff's middle is 390 eV in PBEsol, 450 eV in r²SCAN and 390 eV in RPBE. Each relaxed cell was searched for lower electronic states of that symmetry. A strained one starts from the unstrained structure and magnetic order, so another form may come lower under strain. Dipoles come from the stress less the perfect supercell's, averaged over the defect's own symmetry.", "known_error": "On about 4×4×4 k-points the main method (PBEsol, or RPBE in Fe, Co and Ni) missed 63 measured volumes of solutes and vacancies in elemental metals by just over 25% of their mean size on average, with every clear sign right, which narrowly fails a mark that was set beforehand. It was worst in iron and for both vacancies that were checked, whose contractions came out about twice the measured ones. No compound was checked. The series' departures from straight lines depend on the k-mesh, and are unsure.", "definitions": "Strain and stress are positive in tension. The conventional cell's a lies along x and its b in the plane of x and y, and tensors are listed as xx, yy, zz, yz, xz and xy. The elastic dipole is minus the formation energy's slope in the strain, with the atoms' chemical potentials fixed. The relaxation volume is that energy's slope in the pressure, where 1 Å³ is 6.24 meV/GPa. It's the crystal's change of volume at a fixed number of sites. An atom's listed neighbours are only its nearest, and may leave out bonds that are over about a tenth longer. Under biaxial strain the crystal is a film on the named plane with a free face, and under uniaxial stress a bar along the named direction with free sides, both by linear elasticity.", "notes": ["In this host the slopes under biaxial strain or uniaxial stress may depend on the k-mesh. In three of eight repeats on a finer k-mesh in non-cubic metals, a single defect's slope under biaxial strain or uniaxial stress moved by 12 to 17%, while its volume held."], "host_crystal": {"space_group": "P6_3/mmc", "a_b_c_Å": {"PBEsol": [2.691, 2.691, 4.247], "r²SCAN": [2.704, 2.704, 4.262], "RPBE": [2.734, 2.734, 4.312]}, "volume_per_atom_Å3": {"PBEsol": 13.32, "r²SCAN": 13.49, "RPBE": 13.96}, "bulk_modulus_GPa": {"PBEsol": 347, "r²SCAN": 338, "RPBE": 296}, "elastic_constants_in_PBEsol_GPa": {"C11": 630, "C12": 203, "C13": 189, "C33": 711, "C44": 209, "C66": 214}}, "structure_in_PBEsol": {"point_group_within_0.04_Å": "-6m2", "in_words": "One Al has 12 Ru at 2.66 to 2.71 Å, and lies on a site of Ru, which in the perfect crystal has 12 neighbours at a mean 2.66 Å.", "nearest_atoms_Å": ["Al 0.00 0.00 0.00", "Ru 1.35 -0.78 2.15", "Ru 1.35 -0.78 -2.15", "Ru 0.00 1.56 2.15", "Ru -1.35 -0.78 2.15", "Ru 0.00 1.56 -2.15", "Ru -1.35 -0.78 -2.15", "Ru -1.36 2.34 0.00", "Ru -2.71 0.01 0.00", "Ru 1.35 -2.35 0.00", "Ru 2.71 0.01 0.00", "Ru -1.35 -2.35 0.00", "Ru 1.36 2.34 0.00"]}, "Bader_charges_and_volumes_in_PBEsol": "Al +1.90 e and 5.6 Å³", "elastic_dipole_eV": {"PBEsol": [0.5, 0.5, 3.9, 0.0, 0.0, 0.0], "r²SCAN": [0.2, 0.2, 3.9, 0.0, 0.0, 0.0], "RPBE": [0.4, 0.4, 3.5, 0.0, 0.0, 0.0]}, "relaxation_volume_Å3": {"PBEsol": 0.7, "r²SCAN": 0.6, "RPBE": 0.7}, "slopes_of_the_formation_energy": {"meV_per_%_of_biaxial_strain": {"(0 0 1)": {"PBEsol": 11, "r²SCAN": 16, "RPBE": 10}}, "meV_per_%_of_strain_under_uniaxial_stress": {"[1 0 0]": {"PBEsol": 4, "r²SCAN": 6, "RPBE": 4}}}, "agreement_of_the_methods": "Each of the defect's volumes and slopes has 3 methods. Of the 2 that aren't close to zero, they agree on every sign, and their range is a median 24% of the largest size.", "series_in_PBEsol": {"hydrostatic_pressure": {"volume_change_%": [-1.5, 0.0, 1.5], "pressure_GPa": [5.41, 0.0, -5.01], "defect": {"change_in_formation_energy_meV": [20, 0, -26], "mean_distance_from_Al_to_its_12_nearest_Ru_Å": [2.668, 2.684, 2.7]}}, "biaxial_strain_on_(0 0 1)": {"strain_%": [-2.0, -1.0, 0.0, 1.0, 2.0], "stress_GPa": [-16.55, -7.79, 0.0, 6.87, 12.88], "volume_change_per_unit_strain": 1.47, "defect": {"change_in_formation_energy_meV": [-42, -16, 0, 4, -8], "mean_distance_from_Al_to_its_12_nearest_Ru_Å": [2.655, 2.669, 2.684, 2.699, 2.714]}}, "uniaxial_stress_along_[1 0 0]": {"strain_%": [-1.0, 0.0, 1.0], "stress_GPa": [-5.65, 0.0, 5.15], "volume_change_per_unit_strain": 0.54, "defect": {"change_in_formation_energy_meV": [-8, 0, 0], "mean_distance_from_Al_to_its_12_nearest_Ru_Å": [2.679, 2.684, 2.69]}}}, "run_times": ["PBEsol relaxation, in the DFT code (96 atoms): 20 s on 32 vCPUs (AMD EPYC).", "PBEsol relaxation and search for lower states of the perfect supercell, in the DFT code (96 atoms): 78 s on 32 vCPUs (AMD EPYC).", "PBEsol relaxation and search for lower states, in the DFT code (96 atoms): 210 s on 32 vCPUs (AMD EPYC).", "PBEsol relaxations and searches for lower states under strain of the perfect supercell, in the DFT code, 3 runs (96 atoms): 152 to 347 s each on 32 vCPUs (AMD EPYC).", "PBEsol relaxations and searches for lower states under strain, in the DFT code, 3 runs (96 atoms): 461 to 1,130 s each on 32 vCPUs (AMD EPYC, Intel Xeon).", "r²SCAN relaxation and search for lower states of the perfect supercell, in the DFT code (96 atoms): 107 s on 32 vCPUs (AMD EPYC).", "r²SCAN relaxation and search for lower states, in the DFT code (96 atoms): 350 s on 32 vCPUs (AMD EPYC).", "RPBE relaxation and search for lower states of the perfect supercell, in the DFT code (96 atoms): 71 s on 32 vCPUs (AMD EPYC).", "RPBE relaxation and search for lower states, in the DFT code (96 atoms): 241 s on 32 vCPUs (AMD EPYC)."]}